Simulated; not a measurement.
{"formula": "EuZrAs2", "space_group": "R-3m", "property": "optical response and colour of a metal", "method": {"name": "r²SCAN", "program": "dft", "known_error": "In our tests on 21 metals, its reflectance near 633 nm missed the measured one by 4 percentage points in the median, but by 19 to 28 in copper, TiN and AuAl₂, and in an earlier test by 38 in VN."}, "notes": ["The spectrum is that of independent particles, without local fields or spin–orbit coupling. The free electrons' damping isn't calculated, but taken as 0.1 eV. The transitions between bands are smeared by 0.1 eV, and their lifetimes, which would smooth peaks and dips, are left out.", "A reflectance is a flat surface's at normal incidence, and the colour is that of its mirror reflection in daylight. They and ε are means over polarisations. The film is free-standing and has that mean ε, and the sunlight is AM1.5G. The sphere is far smaller than the wavelength, and a value for a range is a mean over photon energy. The dip is the lowest clear local minimum from 390 to 750 nm, and its place is only rough.", "These are the figures of the magnetic order that is given, and can change much with that order. The plasma energy and colour can be far off if the moments are false. r²SCAN misplaces the f levels of Eu, so the transitions from or to them are unreliable.", "The lowest plasmon is taken as the first energy at which ε₁ rises through zero with an ε₂ under 2, or under 5 if that zero is sharp. The strongest peak of energy loss can lie far higher. Over 8 eV ε₁ often grazes zero, so the plasmon can be many eV wide, and another zero could have counted. Its energy hasn't been tested against measurement.", "The remaining notes are on the crystal's structure and ground state.", "r²SCAN can make the volume of a compound of divalent Eu 5% too small.", "r²SCAN can choose the wrong magnetic order in a metal."], "caution": "The crystal's structure or ground state is in some doubt; see the notes after the results.", "values": {"unscreened_plasma_energy_of_free_electrons_eV": 1.95, "least_unscreened_plasma_energy_over_polarisations_eV": 1.39, "polarisation_of_plasmon_and_onset": "across c", "lowest_plasmon_eV": 16.32, "interband_onset_eV": null, "reflectance_percent": {"450 nm": 34, "550 nm": 41, "633 nm": 40, "650 nm": 40}, "permittivity_at_633_nm": {"ε1": 6.6, "ε2": 13}, "dip_in_reflectance": {"wavelength_nm": 410, "reflectance_percent": 32}, "interband_ε2": {"0.5 eV": 43, "0.75 eV": 25, "1 eV": 14, "1.25 eV": 13, "1.5 eV": 13, "2 eV": 13, "3 eV": 7.9, "5 eV": 10}, "colour_CIELAB": {"L*": 70, "a*": -3, "b*": 8, "C*": 8}, "sunlight_absorbed_by_an_opaque_piece_percent": 58, "daylight_through_a_10_nm_film_percent": 35, "width_of_hyperbolic_range_eV": 0.0, "absorption_of_a_small_sphere_in_water_um2_per_um3": {"400 to 700 nm": 16, "700 to 1350 nm": 7.0}, "mean_interband_ε2_from_800_to_2500_nm": 19}, "structure": {"cell": {"a": 4.007, "c": 20.434}, "sites": [["Eu", "3a", 0, 0, 0], ["Zr", "3b", 0, 0, 0.5], ["As", "6c", 0, 0, 0.2412]], "relaxed_in": "r²SCAN", "starting_structure": "a calculated one from the Alexandria database"}, "ground_state": {"method": "r²SCAN", "program": "dft", "energy_above_hull_meV_per_atom": 0, "magnetic_order": "antiferromagnetic"}, "notes_on_the_results": {"notes": ["The free electrons' plasma energy is 1.95 eV (2.2 across c and 1.4 along c). The plasmon is given for light polarised across c, where the crystal conducts best. That polarisation's ε₁ first rises through zero at 0.37 eV, but with an ε₂ of 45 that is too damped to count as a plasmon. The lowest zero that is sharp, or has little loss, is the plasmon at 16.32 eV.", "Up to 8 eV, the mean ε₂ of the transitions between bands has a local peak of 11 at 4.4 eV. For light polarised across c, the ε₂ of the transitions between bands is already over 1 at 0.3 eV, the lowest energy that is looked at, so no onset is given. A clear window, in which it stays under 1 just above the plasmon, is looked for only where the plasmon lies under 5 eV.", "At 633 nm, depending on the polarisation, it reflects 43% across c and 34% along c, a contrast of 9 points.", "The absorption of a small sphere of it in water has no strong, clear peak between 0.5 and 5 eV, but rises to 43 μm² per μm³ by 5 eV. The sphere's plasmon needs ε₁ near −3.5 and a small ε₂.", "From 5.18 eV to 5.78 eV, ε₁ is negative for one polarisation and positive for another, and that is the widest of several such stretches. But to count as hyperbolic it has to be larger in size than ε₂ in both, and no such range is 0.05 eV wide. Within that stretch it comes nearest at 5.31 eV, where ε is −0.92 + 10i across c and 0.85 + 9.1i along c.", "The remaining notes are on the crystal's structure and ground state.", "r²SCAN puts europium's filled 4f states too high, which often closes a gap. In that functional the crystal's electrons nearly fill whole bands, so the real one may well be a semiconductor."]}, "run_times": {"this_property": ["r²SCAN single point with independent-particle optics (8 atoms, 1,352 k-points, 148 bands, k·p interpolation between the k-points, spin-polarised): 72 s on 16 vCPUs (AMD EPYC)."]}}